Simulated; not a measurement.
{"formula": "VNi2Ru", "space_group": "P4/mmm", "property": "electric field gradients and quadrupole couplings", "method": {"name": "r²SCAN", "program": "our DFT code", "known_error": "In our tests on 74 crystals, none a known magnet or with a U, 83 quadrupole couplings lay typically 10% from the measured ones, but small ones can be far off, and in four salts with nearly degenerate d orbitals Fe's Mössbauer splittings were mostly 1.6 to 3 times too large."}, "notes": ["The gradients are for atoms at rest. Vzz is the tensor's principal value of largest size. A coupling is the size of eQVzz/h, for the isotope's tabulated quadrupole moment Q (Stone, IAEA, INDC(NDS)-0833, 2021).", "The gradient at Ni is less sure than the known error says. In our repeats of gradients over 0.3 × 10²¹ V/m² that passed our other checks, our DFT code's and VASP's sizes differed by over a quarter at 17 of 48 sites of Ni and 12 of 44 of Ir, against 4% of all others.", "The gradients are those of the magnetic state, whose order, uneven filling of the orbitals or slight distortion can give a site a gradient or an asymmetry that the structure's symmetry forbids. Where it makes a site's atoms differ, the largest is given. An NQR line leaves out the hyperfine field of that order, which would split it."], "caution": "Some of these results are doubtful; see the notes after them.", "structure": {"cell": {"a": 3.521, "c": 3.797}, "sites": [["V", "1a", 0, 0, 0], ["Ni", "2e", 0, 0.5, 0.5], ["Ru", "1c", 0.5, 0.5, 0]], "relaxed_in": "r²SCAN", "starting_structure": "a calculated one from the Alexandria database"}, "values": {"sites": {"V": {"Vzz_1e21_V_per_m2": 1.0, "asymmetry": 0.0, "Vzz_axis": "along c", "isotope": "51V", "quadrupole_coupling_size_MHz": 1.26, "highest_NQR_line_MHz": 0.271}, "Ni": {"Vzz_1e21_V_per_m2": 2.8, "asymmetry": 0.6, "isotope": "61Ni", "quadrupole_coupling_size_MHz": 11.0, "highest_NQR_line_MHz": 5.81}, "Ru": {"Vzz_1e21_V_per_m2": -7.12, "asymmetry": 0.0, "isotope": "101Ru", "quadrupole_coupling_size_MHz": 79.2, "highest_NQR_line_MHz": 23.8}}}, "ground_state": {"method": "r²SCAN", "program": "our DFT code", "energy_above_hull_meV_per_atom": 4, "magnetic_order": "ferrimagnetic"}, "notes_on_the_results": {"notes": ["By Löwdin's projections, V's d orbitals hold 3.91 electrons, and dxy + dx²−y² − (dxz + dyz)/2 − dz² is +0.07, with z along the axis of Vzz. These counts move charge from anions to cations, so they compare only between sites with like neighbours, and to about 0.03 electron. A positive imbalance makes Vzz more positive, but uneven p orbitals, which aren't counted, often outweigh it.", "At Ni and Ru, a coarser mesh of k-points may change the gradient by up to a quarter, or by 0.04 × 10²¹ V/m² where it is small.", "The remaining notes are on the crystal's structure and ground state.", "DFT often gives a metal weak moments that the real one lacks, so this one's may not be real."]}, "run_times": {"this_property": ["Our DFT code, r²SCAN single point with electric field gradients, 2 runs (4 atoms, spin-polarised): 41 s (8,092 k-points) and 2.0 min (20,480 k-points) on 16 vCPUs (AMD EPYC).", "Our DFT code, r²SCAN single point (4 atoms, 4,400 k-points, spin-polarised): 91 s on 4 vCPUs (AMD EPYC).", "Together these used 49 vCPU-minutes."]}}